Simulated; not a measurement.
{"property": "adsorption energy", "adsorbate": "SiH2Cl2", "adsorbate_name": "dichlorosilane", "adsorbate_formula": "H2Cl2Si", "surface": "bare Cu(111)", "series": ["Adsorption of the chlorosilanes on bare Cu(111), changing the number of Cl", "Adsorption of the disubstituted silanes, SiH2X2, on bare Cu(111), changing the group X", "Adsorption of SiH2Cl2 on the close-packed faces of bare metals, changing the metal", "Adsorption of SiH2Cl2 on bare Cu, changing the face", "Adsorption of SiH2Cl2 on the metals, nitrides and oxides that meet in selective deposition, changing the surface"], "definition": "The energy of the slab with one adsorbate, less those of the relaxed clean slab and the free adsorbate, so that a negative one means binding. It has no zero-point, thermal or spin–orbit term.", "method": "Plane-wave PAW DFT, with a dipole correction and Gaussian smearing of 0.2 eV, extrapolated to none. r²SCAN+rVV10 relaxed the slabs at a cutoff of 570 eV with a shifted 2×2 mesh, and their energies are single points with a shifted 4×4 mesh. rev-vdW-DF2 and vdW-DF2 each relaxed the lowest structure and its references again, with no search of its own (so a looser form may be lower in it) and with the slab scaled to its own lattice, at 510 eV (570 for vdW-DF2). The free adsorbate is in a box, at Γ with 0.01 eV of smearing. The DFT code's cutoffs are the middle of a smooth edge, and its single points have its search for lower electronic states. The slab's runs have no spin.", "slab": "The slab was cut from the bulk crystal, with 4 atomic layers. The lowest 2 are held at the bulk's places. Its cell has 64 Cu, and one adsorbate on one side, which is 1.14 per nm².", "search": "The learned potential PET-MAD with D3 and another learned potential proposed poses from 208 starts and 72 further moves. DFT took a few steps in 10 trials, and went on to relax 2. The search was for the whole molecule, and didn't look for its reactions, whose products may lie much lower. Starts were put in contact, so a barrier may lie between the gas and a structure here.", "known_errors": "Against 16 measured energies of NH₃ and small organic molecules on Cu, Ag, Au and Pt, r²SCAN+rVV10 failed our check. It missed them by 0.22 eV on average (31% of their mean), always binding too strongly, and changes between like cases by 0.22 eV (42%). The other methods' errors in the energies were 11% in rev-vdW-DF2, 34% in vdW-DF2 and 55% in RPBE (4 cases). None of those adsorbates had Cl or Si. Against the RPA on its own structures, on Cu, Ru, Mo and TiN, r²SCAN+rVV10 bound molecules more strongly by 0.42 eV on average (44%, in 38 cases), and atoms and radicals by 0.45 eV (12%, in 17). rev-vdW-DF2 did so by 21% and 13%. In 70 random cases, two searches that were at least as thorough as this one differed by over 0.05 eV in five (by up to 1.2 eV, or about 50%), and in a sixth only one of them found a minimum with the molecule whole. So a lower structure is missed in a few per cent or more. In 25 cases, 1.3 to 2 times the area moved the energy by 0.02 eV on average (1%), and 0.19 at most. On ten metallic faces two more held layers moved CO's and O's energies by 0.06 eV on average (2%), and by 0.13 at most.", "adsorption_energy_eV": {"r²SCAN+rVV10": -0.77, "rev-vdW-DF2": -0.43, "vdW-DF2": -0.27}, "agreement": "The 3 functionals agree on the sign. They span 0.50 eV, or 65% of r²SCAN+rVV10's value.", "log10_of_the_desorption_rate_per_s": {"about": "Only an estimate, which takes the binding energy for the barrier. Its prefactor of 1e16 per second is assumed, and could be off by two or three powers of ten. Each 0.1 eV of error in the energy is about another, and r²SCAN+rVV10 mostly binds too strongly, so the true rate is probably higher, and may lie outside the range. A reaction may come first.", "150 °C": {"r²SCAN+rVV10": 7, "range_over_the_functionals": [7, 13]}, "300 °C": {"r²SCAN+rVV10": 9, "range_over_the_functionals": [9, 14]}}, "in_r²SCAN+rVV10": {"geometry": {"about": "A bond here is a distance within 0.4 Å of the sum of two covalent radii, or 0.3 Å with H.", "binding": "Its Si is bonded to 2 Cu of the surface; 2 of its H are each bonded to 1 Cu of the surface.", "bonds_to_the_surface": {"adsorbate Si (which had bonds to 2 Cl and 2 H) to surface Cu": {"ang": [2.3, 2.3], "bond_index_ICOBI": [0.24, 0.24]}, "adsorbate H (which had bonds to 1 Si) to surface Cu": {"ang": [1.61, 1.61], "bond_index_ICOBI": [0.12, 0.12]}}, "height_of_its_lowest_Si_over_the_outermost_Cu_ang": 1.96, "its_most_changed_bonds_free_and_adsorbed_ang": {"Si–H": [[1.473, 1.682], [1.473, 1.682]], "Si–Cl": [[2.04, 2.069], [2.04, 2.067]]}, "largest_move_in_the_slab_but_for_H_ang": {"Cu": 0.07}, "shortest_distance_to_its_periodic_images_ang": 6.77}, "parts_of_the_energy_eV": {"straining_the_slab": 0.05, "straining_the_adsorbate": 1.5, "joining_the_two_in_those_shapes": -2.32}, "rVV10's_term_within_the_whole_eV": -0.41, "bader_charges_e": {"net_on_the_adsorbate's_atoms": -0.22, "at_its_closest_bonds_before_and_after": {"adsorbate Si (which had bonds to 2 Cl and 2 H)": [2.91, 2.32], "adsorbate H (which had bonds to 1 Si)": [-0.68, -0.5], "surface Cu": [-0.03, -0.01]}}, "dipole_of_the_free_adsorbate_debye": 1.12, "work_function_clean_and_covered_eV": [4.93, 5.0], "d_band_centre_of_the_clean_site_from_the_fermi_level_eV": {"Cu": -2.6}, "vibrations": {"about": "Harmonic and unscaled. The slab is fixed but for atoms bonded to the adsorbate (unless 6.5 or more times as heavy as their partner), so some modes are partly the slab's. The zero-point change is with all of it fixed. The adsorbed list has only modes with over 12% of their kinetic energy on the adsorbate. Modes against the surface are rough, and those under 100 cm⁻¹ aren't listed.", "free_per_cm": [2277, 2264, 956, 874, 713, 596, 584, 522, 186], "adsorbed_per_cm": [1490, 1449, 1024, 983, 584, 569, 527, 498, 286, 257, 187, 182, 158], "change_of_zero_point_energy_on_adsorption_eV": -0.06}, "other_relaxed_structures": [{"binding": "Its H is near enough to the surface's Cu for a long or partial bond.", "closest_bonds": ["adsorbate H (which had bonds to 1 Si) to surface Cu, 2.01 Å"], "energy_from_the_same_zero_eV": -0.48}], "structure": {"about": "In Å, from the slab's nearest atom, with z along the outward normal.", "cell_ang": [[10.07, 0.0, 0.0], [-5.035, 8.721, 0.0], [0.0, 0.0, 27.0]], "adsorbate": ["Si 0.66 1.12 1.90", "H -0.17 -0.31 1.58", "H 1.49 2.55 1.58", "Cl 2.10 0.29 3.12", "Cl -0.81 1.97 3.09"], "nearest_atoms_of_the_slab": ["Cu 0.00 0.00 0.00", "Cu 1.30 2.25 0.00", "Cu -1.25 -2.16 -0.06", "Cu 2.54 4.41 -0.06", "Cu 3.83 2.22 -0.08", "Cu 1.29 -2.17 -0.07", "Cu -2.53 0.03 -0.07", "Cu 0.01 4.43 -0.07", "Cu 2.57 0.02 -0.06", "Cu -1.27 2.23 -0.05", "Cu 0.03 -1.42 -2.08", "Cu 2.54 2.94 -2.08"]}}, "as_the_other_functionals_relaxed_it": {"rev-vdW-DF2": {"lattice_longer_by_percent": 1.3, "bond_from_its_Si_to_Cu_ang": 2.35}, "vdW-DF2": {"lattice_longer_by_percent": 5.4, "binding": "No atom of it is within bonding distance of the surface, and it has no ordinary hydrogen bond.", "distance_from_its_Cl_to_Cu_ang": 3.49}}, "orbital_levels_from_the_vacuum_eV": {"about": "An empty level within 1.2 eV of the vacuum is left out.", "r²SCAN+rVV10": {"free_adsorbate": {"highest_filled": -8.08}}}, "runs_below": "They are those on the slab with its adsorbate, and any that ran out of memory. The references' had like inputs, and are left out with their warnings. The first steps were stopped after six on purpose, which the DFT code can call a failure.", "run_times": ["relaxations with a learned potential, and not DFT, 2 runs (69 atoms): 2 to 13 s each on one shared H100.", "anneals by molecular dynamics, and relaxations with a learned potential, and not DFT (69 atoms): 40 s on one shared H100.", "search for poses with the learned potential PET-MAD-S 1.6.0 and D3 (69 atoms): 703 s on 16 vCPUs (AMD EPYC).", "r²SCAN+rVV10 first steps from several poses in the DFT code, 3 runs (69 atoms): 237 to 467 s each on 8 vCPUs (AMD EPYC).", "r²SCAN+rVV10 relaxation, 2 runs (69 atoms): 67 to 193 s each on 8 vCPUs (AMD EPYC).", "r²SCAN+rVV10 forces at displaced structures, for vibrations, in the DFT code (69 atoms): 2,015 s on 8 vCPUs (AMD EPYC).", "r²SCAN+rVV10 single point, 2 runs (69 atoms): 215 to 411 s each on 16 vCPUs (AMD EPYC).", "rev-vdW-DF2 relaxation (69 atoms): 174 s on 8 vCPUs (AMD EPYC).", "rev-vdW-DF2 single point (69 atoms): 51 s on 16 vCPUs (AMD EPYC).", "vdW-DF2 relaxation (69 atoms): 685 s on 8 vCPUs (AMD EPYC).", "vdW-DF2 single point (69 atoms): 60 s on 16 vCPUs (AMD EPYC)."]}